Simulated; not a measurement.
{"formula": "NbCrGaC", "space_group": "P-6m2", "property": "electric field gradients and quadrupole couplings", "method": {"name": "r²SCAN", "program": "dft", "known_error": "In our tests on 74 crystals, none a known magnet or with a U, 83 quadrupole couplings lay typically 10% from the measured ones, but small ones can be far off, and in four salts with nearly degenerate d orbitals Fe's Mössbauer splittings were mostly 1.6 to 3 times too large."}, "notes": ["The gradients are for atoms at rest. Vzz is the tensor's principal value of largest size. A coupling is the size of eQVzz/h, for the isotope's tabulated quadrupole moment Q (Stone, IAEA, INDC(NDS)-0833, 2021). A site's number counts its element's sites in the structure's order.", "The gradients are those of the magnetic state, whose order, uneven filling of the orbitals or slight distortion can give a site a gradient or an asymmetry that the structure's symmetry forbids. Where it makes a site's atoms differ, the largest is given. An NQR line leaves out the hyperfine field of that order, which would split it.", "The remaining notes are on the crystal's structure and ground state.", "r²SCAN puts the magnetic metals Cr, Fe and Co too low in energy beside many of their compounds, so one that has been made can seem unstable, most of all where that element is among its competing phases.", "r²SCAN can give a metal moments that are too large, or that the real one lacks, and can choose the wrong order."], "caution": "Some of these results are doubtful; see the notes after them.", "structure": {"cell": {"a": 3.033, "c": 13.179}, "sites": [["Nb", "2g", 0, 0, 0.3317], ["Cr", "2h", "1/3", "2/3", 0.1571], ["Ga", "1a", 0, 0, 0], ["Ga", "1d", "1/3", "2/3", 0.5], ["C", "2i", "2/3", "1/3", 0.2295]], "relaxed_in": "r²SCAN", "starting_structure": "a calculated one from the Open Quantum Materials Database"}, "values": {"sites": {"Nb": {"Vzz_1e21_V_per_m2": 4.85, "asymmetry": 0.0, "isotope": "93Nb", "quadrupole_coupling_size_MHz": 37.5, "highest_NQR_line_MHz": 6.25}, "Cr": {"Vzz_1e21_V_per_m2": 1.07, "asymmetry": 0.0, "isotope": "53Cr", "quadrupole_coupling_size_MHz": 3.87, "highest_NQR_line_MHz": 1.93}, "Ga1": {"Vzz_1e21_V_per_m2": -15.1, "asymmetry": 0.0, "Vzz_axis": "along c", "isotope": "69Ga", "quadrupole_coupling_size_MHz": 62.3, "highest_NQR_line_MHz": 31.2}, "Ga2": {"Vzz_1e21_V_per_m2": -13.5, "asymmetry": 0.0, "Vzz_axis": "along c", "isotope": "69Ga", "quadrupole_coupling_size_MHz": 55.7, "highest_NQR_line_MHz": 27.8}, "C": {"Vzz_1e21_V_per_m2": 0.3, "asymmetry": 0.0}}}, "ground_state": {"method": "r²SCAN", "program": "dft", "energy_above_hull_meV_per_atom": 59, "magnetic_order": "antiferromagnetic"}, "notes_on_the_results": {"notes": ["By Löwdin's projections, Ga1's p orbital along the axis of Vzz holds 1.00 electrons, and the two across it 0.61 each on average; Ga2's p orbital along the axis of Vzz holds 0.97 electrons, and the two across it 0.63 each on average. These counts move charge from anions to cations, so they compare only between sites with like neighbours, and to about 0.03 electron. In our tests such counts followed large changes of a gradient, but not always those of about 10%.", "At Nb, Cr and C, a coarser mesh of k-points may change the gradient by up to a quarter, or by 0.04 × 10²¹ V/m² where it is small."]}, "run_times": {"this_property": ["r²SCAN single point with electric field gradients, 2 runs (16 atoms, spin-polarised): 31 s (512 k-points) and 48 s (1,323 k-points) on 16 vCPUs (Intel Xeon).", "r²SCAN single point (16 atoms, 512 k-points, spin-polarised): 49 s on 16 vCPUs (Intel Xeon).", "Together these used 34 vCPU-minutes."]}}